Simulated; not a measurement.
{"formula": "Sc2NiCu", "space_group": "P4/mmm", "property": "relaxed structure and formation energy", "method": {"name": "r²SCAN", "program": "dft", "known_error": "On alloys and other crystals with few anions or none in our tests, it missed measured formation enthalpies by 0.05 eV per atom and volumes by 1.5% on average. Its competing phases and elements may have used any of our builds. Put on one zero, their energies agreed within 0.13 meV per atom in nine of ten, but about one magnetic run in fifty ended in another state."}, "notes": ["A learned potential took the relaxation's first steps, and DFT finished it. No distortion of lower symmetry was looked for, except any that an order of spins or orbitals brings, so the crystal may be unstable against one.", "The hull is built from a list of measured and predicted phases of these elements, in the same method. Most of those were relaxed by a learned potential and then loosely by DFT, which in a few left the potential's cell as it was.", "In our tests the cohesive energies of 22 transition metals missed by 0.4 eV per atom on average, and a compound carries its elements' errors in proportion.", "The states at the Fermi level are averaged over about 0.1 eV.", "The formation energy is relative to hcp Sc (ferromagnetic in r²SCAN, unlike the real metal; the moments lower that metal by about 40 meV per Sc atom), ferromagnetic fcc Ni and fcc Cu."], "caution": "Some of these results are doubtful; see the notes after them.", "values": {"formation_energy_eV_per_atom": -0.36, "energy_above_hull_meV_per_atom": 9, "cohesive_energy_eV_per_atom": 4.51, "band_gap_eV": 0.0, "states_at_fermi_level_per_eV_per_atom": 0.71, "unenhanced_sommerfeld_coefficient_mJ_per_K2_per_mol_of_atoms": 1.66, "density_g_per_cm3": 5.42, "volume_Å3_per_atom": 16.24, "magnetic_order": "none", "dimensions_of_bonding": 3, "is_polar": false, "nearest_neighbours_Å": {"Sc–Cu": 2.76, "Sc–Ni": 2.76}, "neighbours": {"Sc": "4 Ni at 2.76 Å, 4 Cu at 2.76 Å and 6 Sc at 3.19 Å", "Ni": "8 Sc at 2.76 Å, 2 Ni at 3.19 Å and 4 Cu at 3.19 Å", "Cu": "8 Sc at 2.76 Å, 2 Cu at 3.19 Å and 4 Ni at 3.19 Å"}, "lowest_mixture_of_other_formulas": [{"formula": "Sc3Ni2Cu", "space_group": "P4/mmm", "share_of_atoms": 0.75, "formation_energy_eV_per_atom": -0.402, "structure_is_from": "Alexandria"}, {"formula": "ScCu", "space_group": "Pm-3m", "share_of_atoms": 0.25, "formation_energy_eV_per_atom": -0.27, "structure_is_from": "the Materials Project"}], "energy_above_that_mixture_meV_per_atom": 9}, "structure": {"cell": {"a": 4.514, "c": 3.187}, "sites": [["Sc", "2e", 0, 0.5, 0.5], ["Ni", "1a", 0, 0, 0], ["Cu", "1c", 0.5, 0.5, 0]], "relaxed_in": "r²SCAN", "before_relaxation": {"source": "a calculated one from the Alexandria database", "space_group": "P4/mmm", "cell": {"a": 4.526, "c": 3.237}, "sites": [["Sc", "2e", 0, 0.5, 0.5], ["Ni", "1a", 0, 0, 0], ["Cu", "1c", 0.5, 0.5, 0]]}}, "notes_on_the_results": {"notes": ["Another structure of this formula, one from the Materials Project in space group Fm-3m, lies 4 meV per atom below the crystal, which counts as a tie, and has nearly the same volume.", "No lower state came from starting with parallel or opposed spins."]}, "run_times": {"relaxation_and_ground_state": ["The learned potential PET-OMat, first guess at the structure, which DFT may not use (4 atoms): 12 s on 4 vCPUs (AMD EPYC).", "r²SCAN single point, 10 runs: from 6 s (4 atoms, 175 k-points, spin-polarised) to 21 s (8 atoms, 252 k-points, spin-polarised, light settings) on 4 vCPUs (Intel Xeon), summing to 2.0 min.", "r²SCAN relaxation (4 atoms, 588 k-points, 5 steps): 13 s on 4 vCPUs (Intel Xeon).", "r²SCAN relaxation (4 atoms, 3,328 k-points, 4 steps): 10 s on 16 vCPUs (AMD EPYC).", "r²SCAN single point with band energies (4 atoms, 648 k-points, bands at 312 k-points): 11 s on 4 vCPUs (Intel Xeon).", "Together these used 13 vCPU-minutes."]}}